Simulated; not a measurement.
{"material": "amorphous SiO₂/largely crystalline HfO₂ with an oxide layer of 75% Sm and 25% Ga", "family": "dipole layers between amorphous silica and largely crystalline hafnia", "design": {"dopant": "Sm", "codopant": "Ga", "share": 25}, "added_cations_1e14_per_cm2": {"Ga": 1.81, "Sm": 5.44}, "method": "Learned potentials made this structure. NEP89 quenched the two films, and PET-MAD relaxed them, and then, with every mass set to 25 u, melted the middle of the stack at 5000 K, held it at 3200 K for 4.5 ps, cooled it to 1400 K in 9 ps and then to 100 K, and relaxed it. r²SCAN in our DFT code at 500 eV (PAW, Γ point, dipole correction) then relaxed it for up to 12 steps, towards 0.12 eV/Å. Atoms tagged 0 stayed where the potentials put them, and those tagged 2 moved as one body. The undoped stacks' and crystalline oxides' values were calculated beforehand in our DFT code, with the same PAW files. A threshold shift is the vacuum step of a blank, which is the same stack with a layer of HfO₂, less this stack's. The learned potential is poor for open 4f shells, so it melted Y in place of Sm, and only the DFT relaxation tells the two apart. There Sm is trivalent, with its 4f electrons held in the core, so their levels are left out of the gap.", "check_against_measurements": "This method missed its check: for six elements, differences between mean shifts were 0.32 V off, where 0.25 was allowed and predicting no change gives 0.44. That supports a large change's direction, and not its size. The other quantities are unchecked. No measured shift was compared for Ga. No measured shift was compared for Sm.", "limits": "There is no silicon channel, gate metal or fixed charge, and the layer was put at the interface by hand. The potentials have no explicit long-range electrostatics. PET-MAD's energies favour large dipoles more than r²SCAN's do, so it probably exaggerates differences between layers. The slab's free faces can set its gap. The melt's height is fixed by an assumed volume for each oxide, which the added thickness mostly repeats.", "note": "This is one small glass. Its step scatters from glass to glass by 0.6 to 1.2 V, depending on the layer, so only the mean of many is a prediction. A state's shares are as our DFT code divides it among the atoms, and another division would give other shares.", "caution": "Some of these results are doubtful; see the notes after them.", "zero_of_the_shifts": "The blank only adds HfO₂ to HfO₂, which should shift nothing, yet its vacuum step lies 0.26 ± 0.05 V from that of the stack with no layer, for an unknown cause. So the zero of these shifts is unsure by about that much, and those from the blank were mostly more negative than the measured ones.", "threshold_shift_of_all_cells_V": {"mean": -0.354, "standard_error": 0.072, "cells": 126, "mean_from_the_stack_with_no_layer": -0.102}, "r2SCAN": {"vacuum_step_hafnia_less_silica_eV": -2.248, "slab_gap_eV": 4.017, "highest_filled_state_shares": {"O": 0.94, "Si": 0.01, "Hf": 0.01, "Ga": 0.0, "Sm": 0.04}, "lowest_empty_state_shares": {"O": 0.4, "Si": 0.0, "Hf": 0.57, "Ga": 0.02, "Sm": 0.0}, "threshold_shift_V": 1.5, "largest_force_left_eV_per_angstrom": 0.111, "dopants": {"Ga": {"effective_coordination_number": 4.25, "oxygen_bond_angstrom": 1.887, "share_of_its_oxygens_on_Si": 0.44, "share_of_its_oxygens_on_Hf": 0.56}, "Sm": {"effective_coordination_number": 5.36, "oxygen_bond_angstrom": 2.317, "share_of_its_oxygens_on_Si": 0.37, "share_of_its_oxygens_on_Hf": 0.7}}, "Si_O_Si_bridges": 43, "oxygens_on_one_Si": 10, "O_O_bonds": 0}, "structure_from_the_learned_potentials": {"cell_angstrom": [10.5, 10.5, 28.0], "elements": "O Si Si O Si Si O O O O O O O O Si Si O Si O O Si O Si O O O O O O O O O Si Si Si Si O Si O O O O O O O O O Si Si Si O O Si O Si Si Si O O Si O Si O O O O O O O O Si O O O O Hf O Hf Hf O O Hf O O Hf O O O O O O O O O Hf O O O O Hf Hf O Hf Hf Hf O O Hf O Hf O O Hf Hf Hf O Hf O Hf Hf O Hf O O O O O O O O O O O O Hf O O Hf O O Hf Hf O O Ga Sm O Ga O Sm Sm O O O O O O O Sm O Sm Sm O O", "tags": "00111101010010011110101010000111100000111001111110000100010111100000100121211221211121122222111212121221122221222221121211111112212111122221121211111111111111111111", "positions_angstrom": [[3.792, 8.636, 7.452], [7.759, 6.128, 5.719], [8.93, 1.012, 9.016], [7.489, 7.169, 10.744], [10.415, 8.814, 8.675], [2.274, 9.014, 10.648], [2.529, 9.743, 5.523], [4.228, 5.075, 9.636], [0.84, 8.974, 7.326], [9.702, 7.378, 8.692], [9.82, 1.981, 7.855], [0.315, 0.647, 5.835], [2.761, 7.501, 10.363], [5.934, 2.507, 5.429], [5.158, 8.145, 8.193], [7.096, 10.123, 13.206], [7.442, 2.485, 11.985], [3.163, 1.047, 8.954], [2.257, 2.257, 12.674], [5.305, 6.587, 7.811], [0.954, 2.415, 13.669], [7.894, 6.068, 7.33], [6.273, 3.309, 11.165], [7.062, 10.428, 5.383], [6.06, 2.912, 9.639], [6.581, 5.103, 5.271], [7.075, 1.338, 7.581], [5.059, 8.904, 5.146], [7.426, 7.683, 5.31], [5.361, 8.405, 9.782], [6.519, 9.122, 12.101], [7.339, 0.773, 9.728], [8.109, 5.705, 11.094], [0.003, 4.905, 5.858], [1.467, 10.311, 6.608], [2.9, 5.617, 5.652], [6.392, 8.9, 7.451], [5.436, 4.038, 5.736], [4.846, 2.96, 11.963], [2.8, 4.609, 11.793], [9.545, 1.561, 10.455], [0.161, 3.307, 5.705], [8.515, 2.015, 5.532], [6.732, 4.82, 11.314], [2.312, 9.344, 12.22], [0.765, 9.104, 10.016], [2.984, 2.282, 10.079], [8.903, 1.721, 11.932], [6.128, 1.511, 8.852], [7.073, 1.446, 5.962], [10.377, 5.223, 7.457], [4.625, 1.343, 8.16], [3.629, 8.592, 5.816], [8.807, 5.143, 9.711], [6.535, 8.962, 5.812], [9.963, 1.967, 6.235], [4.356, 5.309, 8.076], [1.077, 3.747, 14.613], [9.2, 5.596, 5.137], [3.163, 3.056, 11.533], [3.136, 10.186, 9.83], [6.098, 7.884, 11.137], [9.306, 10.006, 8.61], [1.372, 5.433, 5.184], [4.016, 4.548, 5.065], [2.956, 5.472, 7.278], [5.168, 4.098, 7.352], [2.117, 0.875, 7.681], [10.032, 2.488, 12.822], [3.246, 7.139, 5.244], [9.157, 5.873, 8.31], [8.537, 0.329, 12.764], [4.232, 7.367, 22.935], [2.567, 1.249, 18.044], [0.735, 10.181, 22.89], [5.772, 0.041, 15.729], [4.172, 6.359, 18.953], [0.734, 3.561, 21.4], [4.235, 8.813, 21.413], [9.298, 8.768, 17.14], [5.986, 4.976, 20.918], [2.405, 5.184, 18.742], [7.789, 8.893, 19.33], [9.391, 6.198, 16.943], [4.233, 3.56, 21.402], [9.997, 0.804, 17.332], [4.318, 4.395, 14.721], [5.986, 10.226, 20.928], [0.733, 4.926, 22.875], [7.732, 10.18, 22.889], [7.736, 4.927, 22.875], [2.484, 4.975, 20.919], [7.717, 3.768, 19.278], [7.851, 0.93, 18.914], [4.1, 2.485, 17.469], [7.731, 2.123, 22.931], [7.455, 9.522, 14.68], [7.731, 7.367, 22.934], [6.279, 9.048, 17.214], [5.983, 6.222, 22.505], [7.668, 7.396, 17.003], [4.232, 2.121, 22.933], [0.734, 8.814, 21.415], [2.517, 5.22, 15.158], [7.624, 2.45, 17.596], [2.485, 2.446, 21.118], [9.484, 7.7, 21.123], [7.734, 8.814, 21.414], [9.483, 10.226, 20.933], [5.861, 5.158, 18.717], [5.983, 7.7, 21.122], [2.483, 10.227, 20.931], [9.483, 6.221, 22.505], [9.482, 0.979, 22.514], [2.483, 6.222, 22.505], [0.739, 3.793, 19.135], [9.472, 5.038, 18.677], [0.734, 2.123, 22.93], [9.437, 10.047, 18.788], [5.983, 0.975, 22.512], [0.729, 9.363, 19.339], [0.64, 7.462, 16.776], [7.601, 6.203, 18.683], [4.263, 9.218, 19.126], [9.298, 3.553, 17.179], [5.67, 6.487, 16.855], [4.166, 3.733, 19.217], [9.483, 2.448, 21.12], [4.238, 10.179, 22.887], [5.948, 3.646, 17.306], [4.235, 4.926, 22.875], [4.344, 9.082, 15.597], [7.091, 4.448, 14.376], [4.455, 1.654, 15.644], [4.136, 7.868, 17.408], [9.484, 4.975, 20.918], [5.982, 2.447, 21.119], [7.732, 3.562, 21.401], [2.484, 7.701, 21.123], [0.712, 6.252, 15.177], [6.205, 10.123, 18.938], [2.484, 0.977, 22.513], [7.414, 1.444, 15.861], [0.734, 7.367, 22.934], [2.412, 10.059, 18.832], [9.553, 10.314, 15.356], [0.717, 6.323, 18.666], [3.633, 6.082, 11.034], [5.885, 0.609, 13.665], [0.784, 2.481, 16.947], [5.751, 2.828, 14.242], [3.372, 6.797, 14.273], [2.581, 3.88, 17.018], [2.299, 8.762, 17.435], [7.666, 6.928, 15.094], [0.725, 1.275, 14.821], [5.103, 6.903, 12.005], [9.014, 5.69, 12.399], [9.102, 5.373, 14.52], [5.554, 1.072, 17.793], [2.568, 8.805, 14.222], [5.648, 6.16, 14.408], [0.643, 8.882, 15.236], [2.661, 6.389, 16.895]]}, "structure_after_r2SCAN": {"cell_angstrom": [10.5, 10.5, 28.0], "elements": "O Si Si O Si Si O O O O O O O O Si Si O Si O O Si O Si O O O O O O O O O Si Si Si Si O Si O O O O O O O O O Si Si Si O O Si O Si Si Si O O Si O Si O O O O O O O O Si O O O O Hf O Hf Hf O O Hf O O Hf O O O O O O O O O Hf O O O O Hf Hf O Hf Hf Hf O O Hf O Hf O O Hf Hf Hf O Hf O Hf Hf O Hf O O O O O O O O O O O O Hf O O Hf O O Hf Hf O O Ga Sm O Ga O Sm Sm O O O O O O O Sm O Sm Sm O O", "tags": "00111101010010011110101010000111100000111001111110000100010111100000100121211221211121122222111212121221122221222221121211111112212111122221121211111111111111111111", "positions_angstrom": [[3.792, 8.636, 7.452], [7.759, 6.128, 5.719], [8.857, 0.992, 8.938], [7.446, 7.136, 10.599], [10.362, 8.83, 8.63], [2.19, 9.114, 10.593], [2.529, 9.743, 5.523], [4.192, 5.109, 9.642], [0.84, 8.974, 7.326], [9.696, 7.372, 8.708], [9.82, 1.981, 7.855], [0.315, 0.647, 5.835], [2.664, 7.584, 10.416], [5.934, 2.507, 5.429], [5.158, 8.145, 8.193], [6.937, 10.112, 13.055], [7.327, 2.488, 11.917], [3.155, 1.07, 8.92], [2.159, 2.263, 12.493], [5.305, 6.587, 7.811], [0.873, 2.376, 13.486], [7.894, 6.068, 7.33], [6.198, 3.353, 11.074], [7.062, 10.428, 5.383], [6.091, 2.942, 9.551], [6.581, 5.103, 5.271], [7.075, 1.338, 7.581], [5.059, 8.904, 5.146], [7.426, 7.683, 5.31], [5.283, 8.435, 9.758], [6.516, 9.07, 11.956], [7.261, 0.714, 9.722], [8.079, 5.694, 11.011], [0.003, 4.905, 5.858], [1.467, 10.311, 6.608], [2.9, 5.617, 5.652], [6.392, 8.9, 7.451], [5.436, 4.038, 5.736], [4.755, 3.013, 11.824], [2.687, 4.641, 11.734], [9.453, 1.537, 10.386], [0.161, 3.307, 5.705], [8.515, 2.015, 5.532], [6.692, 4.841, 11.266], [2.142, 9.577, 12.12], [0.691, 9.203, 9.957], [2.928, 2.349, 9.959], [8.776, 1.715, 11.836], [6.108, 1.499, 8.842], [7.073, 1.446, 5.962], [10.377, 5.223, 7.457], [4.625, 1.343, 8.16], [3.629, 8.592, 5.816], [8.789, 5.088, 9.668], [6.535, 8.962, 5.812], [9.963, 1.967, 6.235], [4.356, 5.309, 8.076], [0.983, 3.704, 14.441], [9.2, 5.596, 5.137], [3.084, 3.108, 11.406], [3.136, 10.22, 9.798], [6.067, 7.841, 11.028], [9.218, 9.986, 8.508], [1.372, 5.433, 5.184], [4.016, 4.548, 5.065], [2.956, 5.472, 7.278], [5.168, 4.098, 7.352], [2.117, 0.875, 7.681], [9.901, 2.484, 12.736], [3.246, 7.139, 5.244], [9.157, 5.873, 8.31], [8.394, 0.343, 12.695], [4.126, 7.281, 22.687], [2.441, 1.2, 17.861], [0.629, 10.095, 22.642], [5.584, -0.042, 15.533], [4.098, 6.266, 18.769], [0.628, 3.475, 21.152], [4.129, 8.727, 21.165], [9.185, 8.808, 16.949], [5.881, 4.89, 20.671], [2.362, 5.115, 18.511], [7.696, 8.823, 19.087], [9.347, 6.265, 16.867], [4.128, 3.474, 21.154], [9.615, 0.948, 17.124], [4.246, 4.428, 14.608], [5.88, 10.14, 20.681], [0.628, 4.84, 22.627], [7.626, 10.094, 22.642], [7.63, 4.842, 22.627], [2.379, 4.889, 20.671], [7.673, 3.659, 19.02], [7.644, 0.872, 18.713], [4.007, 2.406, 17.238], [7.626, 2.037, 22.683], [7.243, 9.483, 14.521], [7.626, 7.281, 22.686], [6.176, 8.968, 17.02], [5.877, 6.137, 22.257], [7.591, 7.372, 16.9], [4.126, 2.035, 22.685], [0.628, 8.728, 21.168], [2.439, 5.225, 14.899], [7.675, 2.368, 17.341], [2.379, 2.36, 20.87], [9.378, 7.614, 20.876], [7.628, 8.728, 21.166], [9.377, 10.14, 20.686], [5.793, 5.039, 18.459], [5.877, 7.614, 20.874], [2.378, 10.141, 20.683], [9.377, 6.135, 22.257], [9.376, 0.893, 22.266], [2.378, 6.136, 22.257], [0.621, 3.715, 18.898], [9.407, 5.004, 18.472], [0.628, 2.037, 22.682], [9.288, 10.046, 18.556], [5.878, 0.889, 22.264], [0.604, 9.325, 19.048], [0.571, 7.462, 16.631], [7.522, 6.1, 18.533], [4.144, 9.116, 18.936], [9.198, 3.646, 16.842], [5.632, 6.394, 16.737], [4.092, 3.645, 18.993], [9.377, 2.362, 20.872], [4.132, 10.093, 22.639], [5.888, 3.485, 17.077], [4.129, 4.84, 22.628], [4.342, 8.857, 15.378], [7.022, 4.489, 14.222], [4.21, 1.541, 15.415], [4.076, 7.77, 17.232], [9.379, 4.889, 20.67], [5.876, 2.361, 20.871], [7.627, 3.476, 21.153], [2.379, 7.615, 20.875], [0.648, 6.23, 15.09], [6.076, 10.049, 18.704], [2.378, 0.891, 22.265], [7.192, 1.432, 15.619], [0.628, 7.281, 22.686], [2.316, 9.999, 18.601], [9.37, 10.29, 15.079], [0.706, 6.262, 18.496], [3.522, 6.13, 11.009], [5.669, 0.531, 13.45], [0.716, 2.474, 16.697], [5.694, 2.804, 14.131], [3.165, 6.764, 13.923], [2.54, 3.85, 16.814], [2.262, 8.76, 17.164], [7.658, 6.946, 15.005], [0.702, 1.192, 14.593], [5.068, 6.89, 11.9], [8.998, 5.708, 12.294], [9.095, 5.266, 14.444], [5.299, 0.879, 17.527], [2.437, 8.875, 14.092], [5.602, 6.243, 14.207], [0.473, 8.823, 15.086], [2.644, 6.359, 16.668]]}, "notes_on_the_results": {"known_limit": "Where our DFT code holds a lanthanide's 4f shell in the core, it uses pslibrary's PAW files with an added f projector. That projector was set by agreement with VASP, so a repeat in VASP isn't wholly independent. "}, "run_times": ["melt and quench of 2 cells with the learned potential PET-MAD, 64 runs (164 atoms): 3,313 to 5,301 s each on 4 vCPUs (AMD EPYC, Intel Xeon).", "r²SCAN relaxation in our DFT code, 128 runs (164 atoms): 157 to 1,051 s each on 16 vCPUs (AMD EPYC, Intel Xeon).", "HSE06 single point in our DFT code, 4 runs (164 atoms): 526 to 1,251 s each on 16 vCPUs (AMD EPYC, Intel Xeon)."]}